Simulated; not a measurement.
{"formula": "Ba2LaPtO6", "space_group": "Fm-3m", "property": "band gap", "method": {"name": "HSE06, without phonons or spin–orbit coupling", "program": "The DFT code, with its own PAW data", "known_error": "In our one test on a magnet of a 4d or 5d metal HSE06's gap was about 2 eV wider than the measured one, and in 44 magnetic insulators of 3d metals it missed by 0.7 eV on average."}, "notes": ["HSE06 with spin–orbit coupling isn't set up here for magnets.", "Spin–orbit coupling, which is left out, may change this gap.", "The remaining notes are on the crystal's structure and ground state.", "Without a U, r²SCAN can turn an insulating oxide or halide with moments into a metal.", "The magnetic orders were compared without spin–orbit coupling, which is strong on Pt, and can change which is lowest.", "r²SCAN can give a metal moments that are too large, or that the real one lacks, and can choose the wrong order."], "caution": "Some of these results are doubtful; see the notes after them.", "structure": {"cell": {"a": 8.588}, "sites": [["Ba", "8c", 0.25, 0.25, 0.25], ["La", "4a", 0, 0, 0], ["Pt", "4b", 0.5, 0.5, 0.5], ["O", "24e", 0.2703, 0, 0]], "relaxed_in": "r²SCAN", "starting_structure": "a calculated one from the Open Quantum Materials Database"}, "values": {"band_gap_eV": 0.49, "gap_type": null, "least_direct_gap_eV": null, "band_gap_with_spin_orbit_eV": null, "sizes_of_the_largest_moments_within_atomic_spheres_μB": {"Pt": 0.47}}, "ground_state": {"method": "r²SCAN", "program": "dft", "energy_above_hull_meV_per_atom": 0, "band_gap_eV": 0.0, "band_gap_with_spin_orbit_eV": 0.0, "magnetic_order": "ferromagnetic"}, "notes_on_the_results": {"notes": ["By itself the majority spin has a gap of 4.21 eV, and the minority spin one of 0.49.", "The band edges were sought over the whole zone, but the least direct gap wasn't.", "HSE06's state is the lowest that the DFT code found in a search among other orbitals, spin states and valences, in the ground state's cell and magnetic order.", "It lies 20 meV per atom below the state that HSE06 reaches without a search, which has no gap.", "Its electrons have less symmetry than the structure, which wasn't relaxed in that state.", "A distortion would probably widen the gap.", "The search can miss a lower state, and doesn't try orders of the charges or orbitals that need a larger cell.", "The gap is from a k-mesh of 125 points, and changes by under 1% on one of 343.", "HSE06 can hold up moments and open a false gap in a compound of a 4d or 5d metal that is really a metal, as many ruthenates and molybdates are.", "The remaining notes are on the crystal's structure and ground state.", "The Pt ions lie on a symmetry axis and, by a rough count from the net moment, may have their d level partly filled. Uniform strains that split it led to no clearly lower state, but no run started from a Jahn–Teller distortion that alternates from ion to ion. So r²SCAN could have missed a gap that needs such a distortion, or an order of the orbitals or charges.", "Spin–orbit coupling takes the ground state's largest spin moment from 0.36 to 0.18 μB."]}, "run_times": {"this_property": ["HSE06 single point (10 atoms, 5×5×5 k-mesh, spin-polarised): 64 s on 16 vCPUs (Intel Xeon).", "HSE06 search for a lower state of the electrons (10 atoms, 5×5×5 k-mesh, spin-polarised): 26 min on 16 vCPUs (Intel Xeon).", "HSE06 single point with a search for the band edges (10 atoms, 5×5×5 k-mesh, spin-polarised): 62 s on 16 vCPUs (Intel Xeon).", "HSE06 single point with a search for the band edges, on a denser k-mesh (10 atoms, 7×7×7 k-mesh, spin-polarised): 2.9 min on 16 vCPUs (Intel Xeon).", "Together these used 8.2 vCPU-hours."]}}